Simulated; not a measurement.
{"pair": "Ar–Sn", "atomic_numbers": [18, 50], "series": ["Short-range repulsion between Ar and another atom", "Short-range repulsion between Sn and another atom"], "about": "The energy of two neutral atoms as they're pushed together, over that of the separate atoms in the same method. It sets how an ion scatters and slows in plasma etching, sputtering and implantation. Each value is that of the lowest electronic state found with the nuclei at rest. A real collision can be too fast to stay in that state, and can eject electrons, and in a solid the neighbours change the last few eV.", "method": "All-electron calculations in PySCF, spin-unrestricted, with scalar relativity (spin-free X2C), Gaussian nuclei, density fitting and no spin–orbit coupling. The basis is Dyall's uncontracted all-electron triple-zeta one, to which we added even-tempered diffuse functions, and d and f functions in its gaps. It has no counterpoise correction. Of the functionals, r²SCAN is the main one, and only ωB97M-V has a term for dispersion.", "search": "At each distance r²SCAN searched the spins and the numbers of filled σ, π, δ and φ orbitals, in the like double-zeta basis, with real orbitals and the symmetry C2v. It moved one electron at a time, tried the neighbouring distances' configurations and orbitals, and tried opposite spins on the two atoms. The other methods ranked up to twelve of its configurations within 2 eV of its lowest, in that basis. Its own lowest few and each of theirs were then run in the triple-zeta basis, where each method gives its lowest. They all start from r²SCAN's orbitals, so they can miss a state that it puts higher or lacks, as where Hartree–Fock would part the two spins further, or slide into another of the same symmetry. No solution's stability was tested, so one may be a saddle point, and too high. For each free atom, up to eight within 2 eV were run in every method. A d-block atom was also run from every high-spin filling of its s and d orbitals, and of their hybrids. Under about 100 eV, Hartree–Fock then made a like search of its own for the pair, and gives the lower of its two results. MP2 and CCSD(T) weren't run on that search's states.", "correlated_methods": "CCSD(T) is unrestricted MP2 in the triple-zeta basis, plus the difference between CCSD(T) and MP2 in the double-zeta one, without its highest empty orbitals. For the pair it's the lowest over the configurations that are lowest in r²SCAN, ωB97M-V or MP2. A run with an amplitude over 0.6 has broken down, and isn't counted, for the pair or for an atom. CCSD(T) also needs the same Hartree–Fock determinant in both bases. So under 100 eV it isn't given where a jump in the difference between their MP2 correlation energies suggests otherwise, as at about 0.2% of points. MP2 and CCSD(T) correlate the outer 30 of the 68 electrons, and are given only at distances where a gap still lies between those and the rest. In MP2 tests of four heavy pairs that freeze shallow shells, that raised the repulsion by up to 4% at 20 to 110 eV, and by up to 16% at a few eV.", "formulas": "ZBL, Kr–C and Molière aren't calculations of this pair. They're the general screened Coulomb formulas that simulators of sputtering and implantation use, with the last two on Firsov's screening length, as in SDTrimSP's manual (Mutzke et al., report IPP 2019-02).", "numerical_checks": "A sample of 89 pairs was searched again, about twice as widely. Atoms with open d shells are the hardest to search, and there is one such atom in 39 of those pairs, and two in 14. Of the sample's 1845 distances, the second search was over 0.05 eV lower at 5 (at worst by 0.08 eV, for Mg–La at 2.2 Å, or 4% of its energy of 2.11 eV), and the first at 4 (at worst by 0.12 eV, for Br–Zr at 2 Å, or 7.1% of its energy of -1.67 eV). At 24 test geometries of 12 pairs, a much finer grid, exact integrals on the same density, and dropping fewer nearly dependent functions each moved r²SCAN's repulsion by at most 0.004 eV, and at most 0.7%.", "lab_check": "This sort of pair hasn't been checked against measurements, which we have only for pairs of noble gases. Pairs of noble gases missed our check against 26 curves of 14 pairs, which were fitted to the scattering of fast beams between 1954 and 1974, and mostly come from one review (Leonas, Sov. Phys. Usp. 15, 266 (1973)). At the middles of those curves, from 0.4 to 78 eV, r²SCAN's closest approach is off by a mean 5.4% (the mark was 5%, the signed mean is +3.7% and the worst 13%), CCSD(T)'s by 5.4% and the ZBL formula's by 9.7%. In its changes between pairs, of a mean 0.61 Å, r²SCAN is off by 21% (the mark was a third), with the right sign in 219 of the 222 over 0.1 Å.", "free_atoms_in_r²SCAN": {"Ar": {"spin": 0, "highest_filled_level_eV": -10.71}, "Sn": {"spin": 2, "highest_filled_level_eV": -4.41}}, "energies_eV": [{"distance_Å": 0.25, "r²SCAN": 9395.1, "LDA": 9371.9, "PBE0": 9390.5, "ωB97M-V": 9395.9, "Hartree–Fock": 9408.8, "MP2": 9402.2, "CCSD(T)": 9403.1, "ZBL": 9439.2, "Kr–C": 9218.4, "Molière": 9228.5}, {"distance_Å": 0.3, "r²SCAN": 6273.5, "LDA": 6252.9, "PBE0": 6270.3, "ωB97M-V": 6274.8, "Hartree–Fock": 6290.1, "MP2": 6282.3, "CCSD(T)": 6283.1, "ZBL": 6123.0, "Kr–C": 6014.9, "Molière": 6236.7}, {"distance_Å": 0.35, "r²SCAN": 4249.2, "LDA": 4232.5, "PBE0": 4246.7, "ωB97M-V": 4250.2, "Hartree–Fock": 4262.7, "MP2": 4253.9, "CCSD(T)": 4255.8, "ZBL": 4145.6, "Kr–C": 4087.1, "Molière": 4410.8}, {"distance_Å": 0.4, "r²SCAN": 2984.0, "LDA": 2969.7, "PBE0": 2982.4, "ωB97M-V": 2985.4, "Hartree–Fock": 2996.7, "MP2": 2987.8, "CCSD(T)": 2989.6, "ZBL": 2902.3, "Kr–C": 2864.6, "Molière": 3220.8}, {"distance_Å": 0.45, "r²SCAN": 2167.7, "LDA": 2155.5, "PBE0": 2166.4, "ωB97M-V": 2169.2, "Hartree–Fock": 2178.3, "MP2": 2172.0, "CCSD(T)": 2173.1, "ZBL": 2087.3, "Kr–C": 2058.2, "Molière": 2406.8}, {"distance_Å": 0.5, "r²SCAN": 1619.8, "LDA": 1609.1, "PBE0": 1618.6, "ωB97M-V": 1621.3, "Hartree–Fock": 1629.1, "MP2": 1623.8, "CCSD(T)": 1624.6, "ZBL": 1534.5, "Kr–C": 1509.7, "Molière": 1829.3}, {"distance_Å": 0.6, "r²SCAN": 959.6, "LDA": 951.1, "PBE0": 958.6, "ωB97M-V": 960.5, "Hartree–Fock": 967.5, "MP2": 962.2, "CCSD(T)": 962.9, "ZBL": 873.5, "Kr–C": 853.7, "Molière": 1095.6}, {"distance_Å": 0.7, "r²SCAN": 568.9, "LDA": 562.6, "PBE0": 568.0, "ωB97M-V": 569.6, "Hartree–Fock": 573.9, "MP2": 569.8, "CCSD(T)": 570.4, "ZBL": 523.9, "Kr–C": 508.4, "Molière": 678.1}, {"distance_Å": 0.8, "r²SCAN": 348.6, "LDA": 343.9, "PBE0": 348.1, "ωB97M-V": 349.3, "Hartree–Fock": 352.6, "MP2": 349.0, "CCSD(T)": 349.6, "ZBL": 326.6, "Kr–C": 314.8, "Molière": 429.2}, {"distance_Å": 0.9, "r²SCAN": 224.5, "LDA": 220.8, "PBE0": 224.2, "ωB97M-V": 225.2, "Hartree–Fock": 228.2, "MP2": 224.7, "CCSD(T)": 225.3, "ZBL": 209.8, "Kr–C": 200.8, "Molière": 276.2}, {"distance_Å": 1.0, "r²SCAN": 150.5, "LDA": 147.4, "PBE0": 150.3, "ωB97M-V": 151.2, "Hartree–Fock": 154.0, "MP2": 150.7, "CCSD(T)": 151.3, "ZBL": 138.2, "Kr–C": 130.9, "Molière": 180.0}, {"distance_Å": 1.1, "r²SCAN": 103.3, "LDA": 100.7, "PBE0": 103.2, "ωB97M-V": 103.9, "Hartree–Fock": 106.6, "MP2": 103.5, "CCSD(T)": 104.1, "ZBL": 92.89, "Kr–C": 86.85, "Molière": 118.5}, {"distance_Å": 1.2, "r²SCAN": 71.57, "LDA": 69.3, "PBE0": 71.51, "ωB97M-V": 72.12, "Hartree–Fock": 74.54, "MP2": 71.71, "CCSD(T)": 72.25, "ZBL": 63.62, "Kr–C": 58.39, "Molière": 78.65}, {"distance_Å": 1.3, "r²SCAN": 49.51, "LDA": 47.58, "PBE0": 49.48, "ωB97M-V": 50.0, "Hartree–Fock": 52.12, "MP2": 49.65, "CCSD(T)": 50.12, "ZBL": 44.3, "Kr–C": 39.66, "Molière": 52.57}, {"distance_Å": 1.4, "r²SCAN": 34.1, "LDA": 32.48, "PBE0": 34.11, "ωB97M-V": 34.53, "Hartree–Fock": 36.32, "MP2": 34.24, "CCSD(T)": 34.63, "ZBL": 31.32, "Kr–C": 27.17, "Molière": 35.35}, {"distance_Å": 1.5, "r²SCAN": 23.4, "LDA": 22.04, "PBE0": 23.43, "ωB97M-V": 23.76, "Hartree–Fock": 25.24, "MP2": 23.55, "CCSD(T)": 23.85, "ZBL": 22.46, "Kr–C": 18.74, "Molière": 23.89}, {"distance_Å": 1.6, "r²SCAN": 16.02, "LDA": 14.89, "PBE0": 16.07, "ωB97M-V": 16.33, "Hartree–Fock": 17.55, "MP2": 16.18, "CCSD(T)": 16.41, "ZBL": 16.31, "Kr–C": 12.99, "Molière": 16.22}, {"distance_Å": 1.8, "r²SCAN": 7.479, "LDA": 6.675, "PBE0": 7.559, "ωB97M-V": 7.718, "Hartree–Fock": 8.583, "MP2": 7.658, "CCSD(T)": 7.79, "ZBL": 8.909, "Kr–C": 6.334, "Molière": 7.563}, {"distance_Å": 2.0, "r²SCAN": 3.457, "LDA": 2.864, "PBE0": 3.548, "ωB97M-V": 3.651, "Hartree–Fock": 4.306, "MP2": 3.636, "CCSD(T)": 3.717, "ZBL": 5.059, "Kr–C": 3.13, "Molière": 3.569}, {"distance_Å": 2.2, "r²SCAN": 1.551, "LDA": 1.099, "PBE0": 1.64, "ωB97M-V": 1.704, "Hartree–Fock": 2.223, "MP2": 1.706, "CCSD(T)": 1.764, "ZBL": 2.965, "Kr–C": 1.564, "Molière": 1.702}, {"distance_Å": 2.4, "r²SCAN": 0.65, "LDA": 0.299, "PBE0": 0.726, "ωB97M-V": 0.761, "Hartree–Fock": 1.175, "MP2": 0.764, "CCSD(T)": 0.812, "ZBL": 1.782, "Kr–C": 0.788, "Molière": 0.818}, {"distance_Å": 2.6, "r²SCAN": 0.232, "LDA": -0.04, "PBE0": 0.294, "ωB97M-V": 0.305, "Hartree–Fock": 0.631, "MP2": 0.305, "CCSD(T)": 0.345, "ZBL": 1.092, "Kr–C": 0.4, "Molière": 0.396}, {"distance_Å": 2.8, "r²SCAN": 0.046, "LDA": -0.16, "PBE0": 0.096, "ωB97M-V": 0.091, "Hartree–Fock": 0.341, "MP2": 0.087, "CCSD(T)": 0.12, "ZBL": 0.679, "Kr–C": 0.204, "Molière": 0.193}, {"distance_Å": 3.0, "r²SCAN": -0.027, "LDA": -0.18, "PBE0": 0.012, "ωB97M-V": -0.003, "Hartree–Fock": 0.183, "MP2": -0.01, "CCSD(T)": 0.017, "ZBL": 0.428, "Kr–C": 0.105, "Molière": 0.094}], "closest_approach": {"about": "The turning point of a head-on collision with that energy in the centre-of-mass frame, by interpolating each method's energies.", "values": [{"energy_eV": 1, "distance_Å": {"r²SCAN": 2.304, "LDA": 2.218, "PBE0": 2.323, "ωB97M-V": 2.334, "Hartree–Fock": 2.452, "MP2": 2.335, "CCSD(T)": 2.348, "ZBL": 2.637, "Kr–C": 2.33, "Molière": 2.345}, "formulas'_errors_in_%_of_r²SCAN's_distance": {"ZBL": 14.5, "Kr–C": 1.1, "Molière": 1.8}, "of_the_methods_but_Hartree–Fock": {"spread_in_%_of_r²SCAN's_distance": 5.6, "against_ZBL": "all stop the atoms closer together"}}, {"energy_eV": 3, "distance_Å": {"r²SCAN": 2.036, "LDA": 1.989, "PBE0": 2.044, "ωB97M-V": 2.052, "Hartree–Fock": 2.108, "MP2": 2.051, "CCSD(T)": 2.058, "ZBL": 2.196, "Kr–C": 2.012, "Molière": 2.047}, "formulas'_errors_in_%_of_r²SCAN's_distance": {"ZBL": 7.8, "Kr–C": -1.2, "Molière": 0.5}, "of_the_methods_but_Hartree–Fock": {"spread_in_%_of_r²SCAN's_distance": 3.4, "against_ZBL": "all stop the atoms closer together"}}, {"energy_eV": 10, "distance_Å": {"r²SCAN": 1.724, "LDA": 1.7, "PBE0": 1.726, "ωB97M-V": 1.731, "Hartree–Fock": 1.757, "MP2": 1.728, "CCSD(T)": 1.733, "ZBL": 1.761, "Kr–C": 1.672, "Molière": 1.726}, "formulas'_errors_in_%_of_r²SCAN's_distance": {"ZBL": 2.1, "Kr–C": -3.0, "Molière": 0.2}, "of_the_methods_but_Hartree–Fock": {"spread_in_%_of_r²SCAN's_distance": 1.9, "against_ZBL": "all stop the atoms closer together"}}, {"energy_eV": 30, "distance_Å": {"r²SCAN": 1.434, "LDA": 1.421, "PBE0": 1.434, "ωB97M-V": 1.438, "Hartree–Fock": 1.453, "MP2": 1.435, "CCSD(T)": 1.439, "ZBL": 1.413, "Kr–C": 1.374, "Molière": 1.442}, "formulas'_errors_in_%_of_r²SCAN's_distance": {"ZBL": -1.5, "Kr–C": -4.2, "Molière": 0.5}, "of_the_methods_but_Hartree–Fock": {"spread_in_%_of_r²SCAN's_distance": 1.3, "against_ZBL": "all stop the atoms farther apart"}}, {"energy_eV": 100, "distance_Å": {"r²SCAN": 1.109, "LDA": 1.102, "PBE0": 1.109, "ωB97M-V": 1.111, "Hartree–Fock": 1.118, "MP2": 1.109, "CCSD(T)": 1.111, "ZBL": 1.081, "Kr–C": 1.065, "Molière": 1.141}, "formulas'_errors_in_%_of_r²SCAN's_distance": {"ZBL": -2.5, "Kr–C": -3.9, "Molière": 2.9}, "of_the_methods_but_Hartree–Fock": {"spread_in_%_of_r²SCAN's_distance": 0.8, "against_ZBL": "all stop the atoms farther apart"}}, {"energy_eV": 300, "distance_Å": {"r²SCAN": 0.833, "LDA": 0.83, "PBE0": 0.833, "ωB97M-V": 0.834, "Hartree–Fock": 0.836, "MP2": 0.833, "CCSD(T)": 0.834, "ZBL": 0.819, "Kr–C": 0.81, "Molière": 0.881}, "formulas'_errors_in_%_of_r²SCAN's_distance": {"ZBL": -1.7, "Kr–C": -2.7, "Molière": 5.8}, "of_the_methods_but_Hartree–Fock": {"spread_in_%_of_r²SCAN's_distance": 0.5, "against_ZBL": "all stop the atoms farther apart"}}, {"energy_eV": 1000, "distance_Å": {"r²SCAN": 0.592, "LDA": 0.59, "PBE0": 0.592, "ωB97M-V": 0.592, "Hartree–Fock": 0.594, "MP2": 0.593, "CCSD(T)": 0.593, "ZBL": 0.575, "Kr–C": 0.571, "Molière": 0.619}, "formulas'_errors_in_%_of_r²SCAN's_distance": {"ZBL": -2.9, "Kr–C": -3.5, "Molière": 4.5}, "of_the_methods_but_Hartree–Fock": {"spread_in_%_of_r²SCAN's_distance": 0.4, "against_ZBL": "all stop the atoms farther apart"}}, {"energy_eV": 3000, "distance_Å": {"r²SCAN": 0.3992, "LDA": 0.3985, "PBE0": 0.3991, "ωB97M-V": 0.3993, "Hartree–Fock": 0.3998, "MP2": 0.3994, "CCSD(T)": 0.3995, "ZBL": 0.3952, "Kr–C": 0.3933, "Molière": 0.4119}, "formulas'_errors_in_%_of_r²SCAN's_distance": {"ZBL": -1.0, "Kr–C": -1.5, "Molière": 3.2}, "of_the_methods_but_Hartree–Fock": {"spread_in_%_of_r²SCAN's_distance": 0.2, "against_ZBL": "all stop the atoms farther apart"}}]}, "momentum_transfer_cross_section": {"about": "The classical scattering integral of 1 − cos θ over the impact area, at that energy in the centre-of-mass frame, by our own quadrature. A calculated curve counts only where it's positive, so the pair's attraction is left out. The nuclear stopping is the energy that the moving atom loses to one at rest, integrated over the impact area, and so is that area times half its loss in a head-on collision. It's for the elements' mean masses, and leaves out electronic stopping.", "values": [{"energy_eV": 100, "area_Å²": {"r²SCAN": 4.58, "LDA": 4.52, "PBE0": 4.58, "ωB97M-V": 4.59, "Hartree–Fock": 4.66, "MP2": 4.58, "CCSD(T)": 4.6, "ZBL": 4.32, "Kr–C": 4.18, "Molière": 4.73}, "formulas'_errors_in_%_of_r²SCAN's_area": {"ZBL": -5.6, "Kr–C": -8.7, "Molière": 3.3}, "nuclear_stopping": {"Ar on Sn": {"energy_in_the_laboratory_eV": 134, "eV_Å²": {"r²SCAN": 231.0, "ZBL": 218.0}}, "Sn on Ar": {"energy_in_the_laboratory_eV": 397, "eV_Å²": {"r²SCAN": 685.0, "ZBL": 647.0}}}}, {"energy_eV": 300, "area_Å²": {"r²SCAN": 2.67, "LDA": 2.65, "PBE0": 2.67, "ωB97M-V": 2.67, "Hartree–Fock": 2.69, "MP2": 2.67, "CCSD(T)": 2.67, "ZBL": 2.55, "Kr–C": 2.5, "Molière": 2.93}, "formulas'_errors_in_%_of_r²SCAN's_area": {"ZBL": -4.4, "Kr–C": -6.3, "Molière": 9.6}, "nuclear_stopping": {"Ar on Sn": {"energy_in_the_laboratory_eV": 401, "eV_Å²": {"r²SCAN": 403.0, "ZBL": 386.0}}, "Sn on Ar": {"energy_in_the_laboratory_eV": 1191, "eV_Å²": {"r²SCAN": 1200.0, "ZBL": 1150.0}}}}, {"energy_eV": 1000, "area_Å²": {"r²SCAN": 1.38, "LDA": 1.37, "PBE0": 1.38, "ωB97M-V": 1.38, "Hartree–Fock": 1.39, "MP2": 1.38, "CCSD(T)": 1.38, "ZBL": 1.31, "Kr–C": 1.29, "Molière": 1.53}, "formulas'_errors_in_%_of_r²SCAN's_area": {"ZBL": -4.9, "Kr–C": -6.3, "Molière": 11.0}, "nuclear_stopping": {"Ar on Sn": {"energy_in_the_laboratory_eV": 1337, "eV_Å²": {"r²SCAN": 696.0, "ZBL": 661.0}}, "Sn on Ar": {"energy_in_the_laboratory_eV": 3972, "eV_Å²": {"r²SCAN": 2070.0, "ZBL": 1970.0}}}}, {"energy_eV": 3000, "area_Å²": {"r²SCAN": 0.674, "LDA": 0.671, "PBE0": 0.673, "ωB97M-V": 0.674, "Hartree–Fock": 0.676, "MP2": 0.675, "CCSD(T)": 0.675, "ZBL": 0.65, "Kr–C": 0.644, "Molière": 0.734}, "formulas'_errors_in_%_of_r²SCAN's_area": {"ZBL": -3.5, "Kr–C": -4.5, "Molière": 8.9}, "nuclear_stopping": {"Ar on Sn": {"energy_in_the_laboratory_eV": 4010, "eV_Å²": {"r²SCAN": 1020.0, "ZBL": 982.0}}, "Sn on Ar": {"energy_in_the_laboratory_eV": 11915, "eV_Å²": {"r²SCAN": 3030.0, "ZBL": 2920.0}}}}]}, "electronic_states": {"about": "In r²SCAN. The screening is the energy as a share of the bare nuclei's repulsion. The spin is the excess of electrons with one spin over those with the other, or 2S. Where S² is well over S(S + 1), the determinant mixes several spin states, and its spin needn't be the true ground state's. Other methods' spins are given where their lowest configuration's differs. A dipole is positive if the second atom's end is. The next configuration's energy is over the lowest's, and is given only where one that was run lies within 1 eV. It has to differ in its numbers of σ, π, δ or φ electrons, or of doubly filled orbitals.", "values": [{"distance_Å": 0.25, "screening": 0.181, "electrons": "28 σ, 28 π, 12 δ", "spin": 0, "S²": 0.0, "highest_filled_level_eV": -3.41, "dipole_D": 2.64, "starts_tried": 7}, {"distance_Å": 0.3, "screening": 0.145, "electrons": "28 σ, 28 π, 12 δ", "spin": 0, "S²": 0.0, "highest_filled_level_eV": -3.15, "dipole_D": 2.96, "starts_tried": 9}, {"distance_Å": 0.35, "screening": 0.115, "electrons": "28 σ, 28 π, 12 δ", "spin": 0, "S²": 0.0, "highest_filled_level_eV": -5.0, "dipole_D": -3.88, "starts_tried": 10}, {"distance_Å": 0.4, "screening": 0.0921, "electrons": "28 σ, 28 π, 12 δ", "spin": 0, "S²": 0.0, "highest_filled_level_eV": -1.69, "dipole_D": -4.21, "spin_in_other_methods": {"Hartree–Fock": 2}, "starts_tried": 14}, {"distance_Å": 0.45, "screening": 0.0753, "electrons": "28 σ, 29 π, 11 δ", "spin": 2, "S²": 2.01, "highest_filled_level_eV": -2.1, "dipole_D": -3.27, "spin_in_other_methods": {"Hartree–Fock": 4}, "next_configuration_eV": 0.64, "starts_tried": 25}, {"distance_Å": 0.5, "screening": 0.0625, "electrons": "28 σ, 30 π, 10 δ", "spin": 4, "S²": 6.01, "highest_filled_level_eV": -3.17, "dipole_D": -3.61, "next_configuration_eV": 0.59, "starts_tried": 22}, {"distance_Å": 0.6, "screening": 0.0444, "electrons": "30 σ, 29 π, 9 δ", "spin": 2, "S²": 2.03, "highest_filled_level_eV": -3.06, "dipole_D": -2.52, "starts_tried": 24}, {"distance_Å": 0.7, "screening": 0.0307, "electrons": "30 σ, 30 π, 8 δ", "spin": 2, "S²": 2.01, "highest_filled_level_eV": -3.54, "dipole_D": -2.02, "next_configuration_eV": 0.93, "starts_tried": 15}, {"distance_Å": 0.8, "screening": 0.0215, "electrons": "30 σ, 30 π, 8 δ", "spin": 2, "S²": 2.01, "highest_filled_level_eV": -3.6, "dipole_D": -1.7, "starts_tried": 14}, {"distance_Å": 0.9, "screening": 0.0156, "electrons": "30 σ, 30 π, 8 δ", "spin": 2, "S²": 2.01, "highest_filled_level_eV": -3.69, "dipole_D": -2.17, "starts_tried": 14}, {"distance_Å": 1.0, "screening": 0.0116, "electrons": "30 σ, 30 π, 8 δ", "spin": 2, "S²": 2.01, "highest_filled_level_eV": -3.76, "dipole_D": -2.98, "starts_tried": 14}, {"distance_Å": 1.1, "screening": 0.00877, "electrons": "30 σ, 30 π, 8 δ", "spin": 2, "S²": 2.01, "highest_filled_level_eV": -3.77, "dipole_D": -3.8, "starts_tried": 10}, {"distance_Å": 1.2, "screening": 0.00663, "electrons": "30 σ, 30 π, 8 δ", "spin": 2, "S²": 2.01, "highest_filled_level_eV": -3.73, "dipole_D": -4.45, "starts_tried": 10}, {"distance_Å": 1.3, "screening": 0.00497, "electrons": "30 σ, 30 π, 8 δ", "spin": 2, "S²": 2.01, "highest_filled_level_eV": -3.69, "dipole_D": -4.86, "starts_tried": 10}, {"distance_Å": 1.4, "screening": 0.00368, "electrons": "30 σ, 30 π, 8 δ", "spin": 2, "S²": 2.01, "highest_filled_level_eV": -3.66, "dipole_D": -5.03, "starts_tried": 10}, {"distance_Å": 1.5, "screening": 0.00271, "electrons": "30 σ, 30 π, 8 δ", "spin": 2, "S²": 2.01, "highest_filled_level_eV": -3.65, "dipole_D": -5.02, "starts_tried": 10}, {"distance_Å": 1.6, "screening": 0.00198, "electrons": "30 σ, 30 π, 8 δ", "spin": 2, "S²": 2.01, "highest_filled_level_eV": -3.66, "dipole_D": -4.89, "starts_tried": 10}, {"distance_Å": 1.8, "screening": 0.00104, "electrons": "30 σ, 30 π, 8 δ", "spin": 2, "S²": 2.01, "highest_filled_level_eV": -3.73, "dipole_D": -4.37, "starts_tried": 10}, {"distance_Å": 2.0, "screening": 0.000533, "electrons": "30 σ, 30 π, 8 δ", "spin": 2, "S²": 2.01, "highest_filled_level_eV": -3.82, "dipole_D": -3.7, "starts_tried": 10}, {"distance_Å": 2.2, "screening": 0.000263, "electrons": "30 σ, 30 π, 8 δ", "spin": 2, "S²": 2.01, "highest_filled_level_eV": -3.92, "dipole_D": -3.01, "starts_tried": 10}, {"distance_Å": 2.4, "screening": 0.00012, "electrons": "30 σ, 30 π, 8 δ", "spin": 2, "S²": 2.01, "highest_filled_level_eV": -4.02, "dipole_D": -2.36, "starts_tried": 10}, {"distance_Å": 2.6, "screening": 4.65e-05, "electrons": "30 σ, 30 π, 8 δ", "spin": 2, "S²": 2.01, "highest_filled_level_eV": -4.11, "dipole_D": -1.8, "starts_tried": 10}, {"distance_Å": 2.8, "screening": 1e-05, "electrons": "30 σ, 30 π, 8 δ", "spin": 2, "S²": 2.01, "highest_filled_level_eV": -4.19, "dipole_D": -1.34, "next_configuration_eV": 0.76, "starts_tried": 10}, {"distance_Å": 3.0, "screening": -6.29e-06, "electrons": "30 σ, 30 π, 8 δ", "spin": 2, "S²": 2.01, "highest_filled_level_eV": -4.25, "dipole_D": -0.98, "next_configuration_eV": 0.5, "starts_tried": 10}]}, "convergence_with_the_basis": [{"distance_Å": 0.4, "r²SCAN_eV": {"double_zeta": 3014.9, "triple_zeta": 2984.0, "quadruple_zeta": 2978.8}, "triple_over_quadruple_in_%": 0.2}, {"distance_Å": 0.8, "r²SCAN_eV": {"double_zeta": 354.7, "triple_zeta": 348.6, "quadruple_zeta": 347.9}, "triple_over_quadruple_in_%": 0.2}, {"distance_Å": 1.4, "r²SCAN_eV": {"double_zeta": 34.84, "triple_zeta": 34.1, "quadruple_zeta": 33.99}, "triple_over_quadruple_in_%": 0.3}, {"distance_Å": 2.0, "r²SCAN_eV": {"double_zeta": 3.596, "triple_zeta": 3.457, "quadruple_zeta": 3.43}, "triple_over_quadruple_in_%": 0.8}], "against_VASP": {"about": "How close VASP's PAW files can come. These are other runs than those above: r²SCAN without spin and with Fermi smearing of 0.3 eV, for the pair and its atoms, so that both codes treat spin and occupations alike. The values are free energies. VASP had its PBE-made files, a cubic box of 11 Å and the stated cutoff. Its error is against PySCF with all electrons, and includes those of its frozen cores, its overlapping spheres, its cutoff and its box, and that of PySCF's basis. The box's reached 3.5% in tests with Cs, at 3 eV. VASP's error is given as a percentage only where the all-electron repulsion is over 3 eV. A null is a run that didn't converge or finish, as VASP's may not where its spheres overlap far.", "values": [{"distance_Å": 0.9, "all_electrons_eV": 224.7, "VASP_eV": {"Ar and Sn at 400 eV": 208.8, "Ar and Sn_d at 400 eV": 228.2, "Ar_GW and Sn_sv_GW at 900 eV": 225.7}, "error_in_%": {"Ar and Sn at 400 eV": -7.1, "Ar and Sn_d at 400 eV": 1.6, "Ar_GW and Sn_sv_GW at 900 eV": 0.4}}, {"distance_Å": 1.0, "all_electrons_eV": 150.8, "VASP_eV": {"Ar and Sn at 400 eV": 158.8, "Ar and Sn_d at 400 eV": 163.4, "Ar_GW and Sn_sv_GW at 900 eV": 152.8}, "error_in_%": {"Ar and Sn at 400 eV": 5.3, "Ar and Sn_d at 400 eV": 8.4, "Ar_GW and Sn_sv_GW at 900 eV": 1.4}}, {"distance_Å": 1.1, "all_electrons_eV": 103.6, "VASP_eV": {"Ar and Sn at 400 eV": 118.2, "Ar and Sn_d at 400 eV": 114.7, "Ar_GW and Sn_sv_GW at 900 eV": 106.9}, "error_in_%": {"Ar and Sn at 400 eV": 14.1, "Ar and Sn_d at 400 eV": 10.7, "Ar_GW and Sn_sv_GW at 900 eV": 3.1}}, {"distance_Å": 1.2, "all_electrons_eV": 71.82, "VASP_eV": {"Ar and Sn at 400 eV": 84.5, "Ar and Sn_d at 400 eV": 77.5, "Ar_GW and Sn_sv_GW at 900 eV": 74.68}, "error_in_%": {"Ar and Sn at 400 eV": 17.7, "Ar and Sn_d at 400 eV": 7.9, "Ar_GW and Sn_sv_GW at 900 eV": 4.0}}, {"distance_Å": 1.3, "all_electrons_eV": 49.74, "VASP_eV": {"Ar and Sn at 400 eV": 58.1, "Ar and Sn_d at 400 eV": 51.19, "Ar_GW and Sn_sv_GW at 900 eV": 51.56}, "error_in_%": {"Ar and Sn at 400 eV": 16.8, "Ar and Sn_d at 400 eV": 2.9, "Ar_GW and Sn_sv_GW at 900 eV": 3.7}}, {"distance_Å": 1.4, "all_electrons_eV": 34.32, "VASP_eV": {"Ar and Sn at 400 eV": 38.95, "Ar and Sn_d at 400 eV": 33.97, "Ar_GW and Sn_sv_GW at 900 eV": 35.23}, "error_in_%": {"Ar and Sn at 400 eV": 13.5, "Ar and Sn_d at 400 eV": -1.0, "Ar_GW and Sn_sv_GW at 900 eV": 2.7}}, {"distance_Å": 1.5, "all_electrons_eV": 23.61, "VASP_eV": {"Ar and Sn at 400 eV": 25.83, "Ar and Sn_d at 400 eV": 22.97, "Ar_GW and Sn_sv_GW at 900 eV": 23.97}, "error_in_%": {"Ar and Sn at 400 eV": 9.4, "Ar and Sn_d at 400 eV": -2.7, "Ar_GW and Sn_sv_GW at 900 eV": 1.5}}, {"distance_Å": 1.6, "all_electrons_eV": 16.23, "VASP_eV": {"Ar and Sn at 400 eV": 17.18, "Ar and Sn_d at 400 eV": 15.8, "Ar_GW and Sn_sv_GW at 900 eV": 16.32}, "error_in_%": {"Ar and Sn at 400 eV": 5.9, "Ar and Sn_d at 400 eV": -2.6, "Ar_GW and Sn_sv_GW at 900 eV": 0.6}}, {"distance_Å": 1.8, "all_electrons_eV": 7.697, "VASP_eV": {"Ar and Sn at 400 eV": 7.889, "Ar and Sn_d at 400 eV": 7.641, "Ar_GW and Sn_sv_GW at 900 eV": 7.681}, "error_in_%": {"Ar and Sn at 400 eV": 2.5, "Ar and Sn_d at 400 eV": -0.7, "Ar_GW and Sn_sv_GW at 900 eV": -0.2}}, {"distance_Å": 2.0, "all_electrons_eV": 3.693, "VASP_eV": {"Ar and Sn at 400 eV": 3.758, "Ar and Sn_d at 400 eV": 3.706, "Ar_GW and Sn_sv_GW at 900 eV": 3.674}, "error_in_%": {"Ar and Sn at 400 eV": 1.8, "Ar and Sn_d at 400 eV": 0.4, "Ar_GW and Sn_sv_GW at 900 eV": -0.5}}, {"distance_Å": 2.2, "all_electrons_eV": 1.805, "VASP_eV": {"Ar and Sn at 400 eV": 1.814, "Ar and Sn_d at 400 eV": 1.821, "Ar_GW and Sn_sv_GW at 900 eV": 1.792}}]}, "run_times": ["a free atom's levels in PySCF, in r²SCAN and then Hartree–Fock, to choose its frozen core, 2 runs (1 atoms): 3 to 9 s each on 16 vCPUs (AMD EPYC).", "all-electron runs of a free atom in PySCF: a search of its configurations in r²SCAN, and then LDA, PBE0, ωB97M-V, Hartree–Fock, MP2 and CCSD(T), 2 runs (1 atoms): 6 to 44 s each on 16 vCPUs (AMD EPYC, Intel Xeon).", "all-electron runs of the pair at each distance in PySCF: a search of its configurations in r²SCAN, and then LDA, PBE0, ωB97M-V, Hartree–Fock, MP2 and CCSD(T) (2 atoms): 2,473 s on 32 vCPUs (AMD EPYC).", "a search of the pair's configurations, in all-electron Hartree–Fock in PySCF (2 atoms): 798 s on 16 vCPUs (AMD EPYC).", "all-electron r²SCAN single points without spin in PySCF, of the pair and its atoms (2 atoms): 68 s on 16 vCPUs (AMD EPYC)."]}